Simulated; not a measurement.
{"formula": "Sc3PdGa", "space_group": "Cmcm", "property": "magnetic ground state among collinear orders", "method": {"name": "r²SCAN", "program": "dft", "known_error": "On metals with no moment on V to Ni or in an f shell in our tests, it told rightly whether a magnet has a net moment or is an antiferromagnet in 4 of 7, gave moments to 7 of 18 that have no magnetic order, and made weak magnets' moments several times too large. Its competing phases and elements may have used any of our builds. Put on one zero, their energies agreed within 0.13 meV per atom in nine of ten, but about one magnetic run in fifty ended in another state."}, "notes": ["The moments are spins alone, and a site's is that within a sphere whose radius is about 0.4 of its atom's shortest bond.", "A label such as Sc1 counts that element's sites, in the structure's order.", "r²SCAN can give a metal moments that are too large, or that the real one lacks, and can choose the wrong order."], "caution": "Some of these results are doubtful; see the notes after them.", "values": {"magnetic_order": "antiferromagnetic", "kind_of_order_is_decided_in_this_method": true, "net_moment_μB_per_formula_unit": 0.0, "site_moments_μB": {"Sc1": [0.39, -0.39], "Sc3": [0.39, -0.39], "Pd": [0.07, -0.07]}, "list_of_orders": [{"order": "the ground state's order (spins opposed in none of the Sc1–Sc1 pairs at 3.23 Å, none at 4.71 Å, none of the Sc3–Sc3 pairs at 4.71 Å and all of the Sc1–Sc3 pairs at 6.66 Å)", "energy_meV_per_magnetic_atom": -7.5}, {"order": "parallel spins", "energy_meV_per_magnetic_atom": 0}, {"order": "spins opposed in half of the Sc3–Sc3 pairs at 4.71 Å (0.4 μB on only half of the Sc)", "energy_meV_per_magnetic_atom": 13.8}]}, "structure": {"cell": {"a": 4.729, "b": 17.65, "c": 4.714}, "sites": [["Sc", "4c", 0, 0.0621, 0.25], ["Sc", "4c", 0, 0.2497, 0.25], ["Sc", "4c", 0, 0.4364, 0.25], ["Pd", "4c", 0, 0.6565, 0.25], ["Ga", "4c", 0, 0.8459, 0.25]], "relaxed_in": "r²SCAN", "starting_structure": "a calculated one from the Alexandria database"}, "ground_state": {"method": "r²SCAN", "program": "dft", "energy_above_hull_meV_per_atom": 86}, "notes_on_the_results": {"notes": ["By their coarse meshes of k-points, the list's energies can be several meV off.", "Spins are parallel out to 5.74 Å, and opposed in all of the Sc1–Sc3 pairs at 6.61 Å and in none of the Sc1–Sc1 pairs at 6.68 Å. The spins form (010) layers 2.2 to 6.6 Å apart, two up and two down.", "This is the lowest state found from 22 collinear starts. The list's distances and energies, per magnetic atom, are from rougher runs with fewer k-points, on the structure relaxed from parallel spins. With the two compared states relaxed and with the full k-points, this state lies 8.3 meV per magnetic atom below parallel spins. The list leaves out further states, from +14.0 up. The atoms that count as magnetic here are 2/3 of the Sc."]}}